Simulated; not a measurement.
{"formula": "Sr2AgAu6Ga", "space_group": "C2/m", "property": "Bader charges", "method": {"name": "r²SCAN, with Bader's analysis of the density", "program": "our DFT code", "known_error": "In our tests on over 100 crystals, our DFT code's and VASP's mean charges of an element differed by 0.01 e in the median, and by about 0.3 e at most, in perchlorates, where our DFT code's match a calculation with all the electrons."}, "notes": ["Sites are numbered by element in the order of the structure's list, and are given only where an element's atoms differ by 0.05 e or more.", "A Bader charge is not an oxidation state: in a salt it's usually smaller, and in an alloy it also counts how the atoms share the space.", "Our own script averages the atoms' charges, and gives any maximum of the density on a bond between two like atoms of a non-metal or metalloid to those atoms.", "Electrons between the atoms, as in an electride, count as an atom's unless the density has a maximum there.", "The values leave out spin–orbit coupling."], "values": {"mean_charges_e": {"Sr": 1.5, "Ag": -0.04, "Au": -0.6, "Ga": 0.6}, "charges_of_unlike_sites_e": {"Au1": -0.55, "Au2": -0.62}, "mean_basin_volumes_Å3": {"Sr": 20.2, "Ag": 21.3, "Au": 26.6, "Ga": 15.1}}, "structure": {"cell": {"a": 12.663, "b": 5.506, "c": 9.093, "beta": 131.75}, "sites": [["Sr", "4i", 0.264, 0, 0.8105], ["Ag", "2a", 0, 0, 0], ["Au", "4i", 0.2497, 0, 0.3916], ["Au", "8j", -0.0026, 0.2485, 0.7354], ["Ga", "2d", 0, 0.5, 0.5]], "relaxed_in": "r²SCAN", "starting_structure": "a calculated one from the Alexandria database"}, "ground_state": {"method": "r²SCAN", "program": "our DFT code", "energy_above_hull_meV_per_atom": 84, "magnetic_order": "none"}, "run_times": {"this_property": ["Our DFT code, r²SCAN single point with Bader charges (10 atoms, 384 k-points): 13 s on 16 vCPUs (AMD EPYC)."]}}